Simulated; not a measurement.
{"material": "amorphous Ge₂₀In₈Se₇₂", "nominal_atomic_percent": {"Ge": 20.0, "In": 8.0, "Se": 72.0}, "how_its_cells_were_made": "A learned potential (a NEP) cooled 6 melts of about 100 atoms (starting temperature 1200 K) at 0.7 K/ps, under 0.3 GPa, and another, PET-MAD, annealed them. VASP, in r²SCAN+rVV10 without spin, then relaxed each glass's atoms and volume at 0 K. The melts were cooled under a load, which was chosen to bring six trial glasses near their measured densities. So fast a quench leaves more disorder than a real glass has, and the composition may really crystallise or unmix.", "cell": "Number 2 of 6. One cell's values scatter about the glass's.", "atoms_in_the_cell": {"Ge": 20, "In": 8, "Se": 72}, "structure": {"method": "A learned potential's quench, last relaxed in r²SCAN+rVV10 by our DFT code.", "cubic_cell_side_angstrom": 14.429, "positions_angstrom": {"Ge": [[10.03, 9.46, 11.19], [12.03, 3.26, 13.28], [8.76, 13.11, 4.05], [6.19, 2.74, 8.26], [0.06, 9.59, 0.01], [11.71, 4.4, 2.13], [12.44, 9.42, 8.5], [2.15, 8.21, 11.99], [3.3, 7.32, 6.53], [3.88, 10.66, 7.45], [13.22, 0.74, 11.34], [5.23, 14.09, 12.82], [8.68, 5.18, 7.81], [7.14, 10.29, 2.37], [3.79, 2.26, 0.62], [5.64, 7.42, 1.53], [10.08, 13.05, 11.26], [4.19, 5.37, 13.49], [2.95, 0.7, 3.69], [7.75, 11.35, 13.36]], "In": [[3.52, 1.6, 10.24], [13.47, 9.86, 3.38], [1.51, 13.04, 5.81], [9.29, 0.21, 7.62], [10.93, 1.47, 4.16], [5.47, 13.55, 6.17], [10.4, 5.88, 11.09], [11.89, 12.12, 5.94]], "Se": [[4.98, 9.67, 1.75], [10.69, 3.81, 7.99], [0.22, 14.41, 9.61], [12.9, 3.07, 3.67], [2.75, 3.49, 13.3], [3.69, 12.88, 4.24], [3.54, 6.42, 1.09], [8.66, 9.9, 0.59], [10.95, 5.27, 5.24], [6.58, 6.81, 3.64], [3.9, 6.69, 11.55], [4.18, 9.17, 9.31], [5.88, 1.32, 14.42], [3.58, 5.82, 4.73], [11.62, 0.4, 6.52], [3.03, 14.2, 12.02], [8.93, 13.41, 13.29], [2.47, 12.41, 8.15], [8.85, 12.45, 9.17], [13.42, 14.27, 13.51], [6.49, 4.85, 13.67], [11.75, 9.26, 5.29], [10.68, 7.87, 12.74], [6.13, 11.2, 6.93], [1.28, 5.27, 5.24], [7.13, 7.08, 14.11], [9.31, 6.78, 6.13], [9.6, 3.49, 1.47], [13.01, 4.93, 0.24], [2.16, 0.73, 1.43], [7.74, 10.08, 11.35], [11.51, 11.25, 11.77], [13.43, 8.31, 10.49], [5.47, 11.88, 13.69], [6.55, 13.15, 9.53], [4.34, 3.7, 2.46], [9.89, 3.78, 12.52], [10.96, 0.68, 10.56], [5.16, 7.46, 8.01], [1.46, 6.1, 7.47], [6.87, 12.6, 2.74], [1.77, 9.92, 1.62], [0.47, 7.42, 13.43], [0.5, 11.12, 12.64], [8.34, 2.11, 9.1], [7.71, 0.39, 5.47], [11.68, 1.18, 0.0], [8.84, 2.97, 3.64], [8.07, 6.08, 9.86], [4.98, 3.72, 10.02], [10.19, 8.74, 8.89], [2.81, 9.5, 5.69], [6.63, 0.47, 11.08], [2.76, 10.46, 12.54], [9.37, 11.4, 5.52], [1.23, 2.02, 9.07], [6.78, 4.36, 6.62], [12.26, 5.51, 7.44], [11.44, 6.51, 3.26], [1.33, 1.17, 5.32], [4.55, 1.16, 7.56], [12.97, 5.94, 10.2], [12.7, 11.74, 8.41], [1.0, 8.22, 3.09], [13.92, 12.34, 4.24], [13.61, 3.08, 11.52], [13.49, 8.33, 6.64], [5.02, 1.85, 3.76], [7.91, 8.78, 4.05], [12.4, 9.85, 0.99], [10.51, 13.8, 2.69], [1.31, 8.52, 9.73]]}}, "density": {"method": "The volume that VASP's r²SCAN+rVV10 gave after the learned potential's quench.", "known_error": "It was about 4% under the measured density in 32 chalcogenide glasses and films.", "g_per_cm3": 4.45}, "thermal_conductivity": {"method": "Calculated by the harmonic theory of Allen and Feldman, in r²SCAN+rVV10 without spin, by our plane-wave PAW DFT code. That relaxed the cell's atoms again at its volume, to 0.003 eV/Å, and found its force constants by perturbation theory, at 300 eV and Γ. They were interpolated to 4×4×4 wavevectors, with the long-ranged forces of the Born charges. A mode's diffusivity sums its couplings to the others by the heat flux, and we gave that sum's delta function a Gaussian's standard deviation of 0.4 meV, which is four spacings of the lower half of the modes. The modes have Bose–Einstein statistics, and the structure is frozen at every temperature. Anharmonicity, the long free paths of sound waves, any electrons' heat and a film's interfaces are left out.", "known_error": "It usually reads low, and it failed its check on changes. For about 35 chalcogenide glasses and films at room temperature, it gave a median of about 0.75 of the measured value, and 0.6 to 1.15 for eight in ten. Most bulk selenides read about 0.7, as did Ge₂Sb₂Te₅, the best-measured film, while one laboratory's films and two Te-rich glasses mostly read high. It followed the changes among bulk Ge–Ga–Se glasses, but among like tellurides it did worse than assuming none. Other temperatures are unchecked, and many such glasses soften or crystallise below 600 K.", "at_300_k_w_per_m_k": 0.141, "along_x_y_and_z_at_300_k_w_per_m_k": [0.119, 0.145, 0.159], "by_temperature_w_per_m_k": {"100 K": 0.126, "150 K": 0.134, "200 K": 0.138, "250 K": 0.14, "300 K": 0.141, "400 K": 0.142, "500 K": 0.143, "600 K": 0.143}}, "dielectric_response": {"method": "Perturbation theory in r²SCAN+rVV10 by our DFT code, on one shifted k-point, with the ions' part from the harmonic modes at Γ. One soft mode can dominate that part in a cell.", "known_error": "These weren't checked against measurements, and defect levels in a quenched cell's gap can inflate them. In 99 chalcogenide cells the electronic constant was a median 6% above that of a method in VASP, and the static one 9%.", "electronic_dielectric_constant": 6.85, "static_dielectric_constant": 10.7, "mean_born_charges_e": {"Ge": 2.43, "In": 2.81, "Se": -0.99}}, "run_times": ["r²SCAN+rVV10 relaxation, perturbation theory with a field and Allen–Feldman sums in our DFT code (100 atoms): 1,302 s on 16 vCPUs (AMD EPYC)."]}